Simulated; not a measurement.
{"subject": "A step of wet etching: the Si–Si bond of SiF₃–SiH₂CH₃, attacked in water by OH⁻, with 3 further water molecules", "context": "The cluster is a free molecule that stands for one site of carbon-doped silicon, with no lattice to hold it. The etchant is met in TMAH, KOH and ammonia baths. Clusters and etchants are crossed systematically, so this needn't be a workable etch, and one step's rate isn't a film's etch rate.", "cluster_smiles": "C[SiH2:2][Si:1](F)(F)F", "etchant_smiles": "[OH-:3]", "numbered_atoms": "1 is the centre, 2 leaves it, and 3 or an atom like it attacks. Protons on N, O, S and halogens are free to move, so the names are of the starting forms.", "total_charge": -1, "method": {"search": "A learned potential (OrbMol-v2), with a correction for the solvent that we fitted to DFT, searched at random for the complexes, intermediates and saddles, with protons passing directly or by way of the other molecules. It kept only paths on which the named etchant breaks the named bond, though a water may bind the centre too, and which leave the cluster's other bonds whole. So an attack by another of the molecules, on another bond or on a capping group may be faster. Most of that search ran on a quicker network that we taught to copy the potential, which then refined the lowest. All structures are closed shells, so no path by way of radicals, or of the solid's own electrons and holes, was searched.", "structures_and_vibrations": "B3LYP-D4 in PySCF, in a C-PCM continuum of water with SMD's radii (but at least 2 Å for metals), then converged the lowest candidates, followed each saddle downhill to both its ends by relaxations in short steps, and gave the vibrations, by differences of its forces. Its basis is def2-SVP on H to F, and def2-TZVP on heavier atoms without the main groups' f functions, with diffuse functions on N, chalcogens and halogens. Every structure, vibration and energy here is from DFT or beyond. ", "energies": "Final energies are single points by PySCF, in the def2-TZVPD basis with density fitting, in SMD's continuum of water at 25 °C, with SMD18's radii for Br and I and at least 2 Å for each metal. Elements past Kr have def2's scalar-relativistic core potentials, and there is no other relativity, no spin–orbit coupling and no counterpoise correction. The second continuum is C-PCM, with 1.2 times the van der Waals radii (1.32 Å for H, and at least 2.4 Å for metals) and no surface tensions. The values in a vacuum are on the same structures. There most ions with two or more negative charges don't bind their last electrons, which only the basis holds in. CCSD(T) is a composite estimate of its basis limit in a vacuum, with ωB97M-V's solvation energy added: Hartree–Fock in quadruple zeta, MP2's correlation extrapolated from triple and quadruple zeta (both by PySCF), and Psi4's DLPNO-CCSD(T) less its local MP2 in triple zeta, with its normal cut-offs, but for a tight one on pairs and looser ones on triples. The bases are jun-cc-pV(n+d)Z for H, B to F and Al to Cl, cc-pwCVnZ for the d block, and aug-cc-pwCVnZ less its highest diffuse shell for the heavier p block, with core potentials from Cu on. The d block's outer cores and the heavier p block's d shells are correlated, and other cores are frozen. On 14 small reactions of ours, the local approximation was 0.014 eV (0.6% of their mean size) from canonical CCSD(T) on average, and at most 0.04 eV (3%), and bound every complex a little too weakly.", "charges_and_bond_orders": "Charges, Wiberg's bond orders (both in intrinsic atomic orbitals) and frontier levels are ωB97M-V's in SMD. Atoms are numbered by their lines in that point's own structure, and angles are in degrees.", "free_energies": "A free energy adds to each method's energy the zero-point and thermal terms of a rigid rotor and harmonic oscillator, with Grimme's free-rotor entropy for soft modes, at 1 mol/L. Each state is the lowest arrangement that was found for it, with no symmetry number or entropy of conformers, so values are for one bond. Changes of conformer and of hydrogen bonds, the moves of protons away from an intermediate's centre or within the reactants' and products' complexes, and a metal's uptake of water are all taken to be fast.", "barriers_and_rates": "The barrier is the largest rise in free energy along the path, from the separate reactants, their complex, or any intermediate that is reached before that rise's top. B3LYP-D4, with estimated thermal terms, judges which minima off the path are so reached. But where such a minimum seemed deep enough to raise the barrier, and its way in lay within about 30 kJ/mol of that top, ωB97M-V at 25 °C settles it for all methods. Every method's barrier is along the path that is lowest by ωB97M-V, which needn't be its own lowest. Rates are Eyring's, with no tunnelling or recrossing. The continuum is that of pure water at 25 °C at every temperature, which is a rough stand-in for a hot or concentrated bath, and its own entropy is counted in the energy. Bringing molecules together costs a gas's entropy here, so a barrier from the separate reactants probably grows too fast with temperature, by roughly 15 kJ/mol in 100 K, and these rates give no reliable activation energy."}, "known_errors": "These calculations missed their check against measurements, in every method. On 31 measured rates of molecules in water, ωB97M-V's barriers are 13 kJ/mol (17%) off on average, which is over a hundredfold in rate. It orders 49 of 53 clearly different pairs of molecules' rates rightly, but its differences are about as far off as the measured ones are large. Against 19 etch rates of Si, Ge and their compounds, each taken as one site's barrier, it's 27 kJ/mol (30%) off, and orders only 16 of 21 clear pairs rightly, so it doesn't predict selectivities. Its 22 activation energies are 30 kJ/mol (51%) too low on average. No molecule tested an oxidation, fluoride's attack on Si, or any bond of Si or Ge but Si–O, and nothing tested HfO₂, ZrO₂, a low-k film or any III–V compound but AlN. For Si–Si and Si–H bonds, ωB97M-V's barriers are 4 kJ/mol (5%) off on average against five etch rates of silicon, in baths with no oxidant. Water's own path also runs in such a bath, so a barrier above water's doesn't mean that this etchant slows the step. In our own tests, three new searches in place of the one, with an earlier and less thorough way of following them up, moved 102 barriers by 4 kJ/mol (6%) on average, 13 of them by over 10, and by at most 26. Converging and vibrating the structures again in a triple-zeta basis on every atom moved 21 smaller cases' barriers by 1.2 kJ/mol (1.4%) on average, and by at most 4. The forces leave out the grid's response. Adding it, on a finer grid, moved 34 structures' free energies by 0.3 kJ/mol on average (0.4% of a typical barrier), and by at most 3.", "separate_reactants": {"about": "The zero of every level is the cluster alone at 1 mol/L, and the etchant together with its waters at 1 mol/L, each in the continuum.", "cluster": {"centre": "Si3", "centre's_charge": 1.68, "centre's_neighbours": [{"atoms": "Si3–Si2", "group": "SiH₂(C), which leaves", "length_ang": 2.337, "bond_order": 0.92, "charge": 0.59}, {"atoms": "Si3–F4", "group": "F", "length_ang": 1.607, "bond_order": 0.65, "charge": -0.58, "hydrogen_bonds_accepted": 0, "angle_from_the_leaving_atom": 114}, {"atoms": "Si3–F5", "group": "F", "length_ang": 1.607, "bond_order": 0.64, "charge": -0.58, "hydrogen_bonds_accepted": 0, "angle_from_the_leaving_atom": 114}, {"atoms": "Si3–F6", "group": "F", "length_ang": 1.607, "bond_order": 0.64, "charge": -0.58, "hydrogen_bonds_accepted": 0, "angle_from_the_leaving_atom": 114}], "highest_filled_eV": -10.921, "lowest_empty_eV": 0.886}, "etchant_with_its_waters": {"molecules": "OH⁻ + 3 H₂O", "highest_filled_eV": -9.85}}, "mechanism": "associative: the centre takes a new group, and the bond breaks afterwards", "lowest_path_found": [{"point": "saddle 1", "what": "Between the two ends of its descents, Si3–O8 forms, H17 moves from O8 to O10 and H22 moves from O10 to O7.", "unstable_mode_per_cm": "734i", "that_mode_mostly_changes": ["O7–H22", "O10–H22"], "free_energy_at_25_C_kJ_per_mol": {"ωB97M-V": 36.3, "PBE0-D3(BJ)": 38.6, "r²SCAN-D4": 29.2, "LC-ωPBE-D3(BJ)": 41.1, "CCSD(T)": 44.2, "ωB97M-V in C-PCM": 35.8}, "energy_without_thermal_terms_by_ωB97M-V_kJ_per_mol": -18.7, "centre": "Si3", "centre's_charge": 1.63, "centre's_neighbours": [{"atoms": "Si3–Si2", "group": "SiH₂(C), which leaves", "length_ang": 2.332, "bond_order": 0.92, "charge": 0.58}, {"atoms": "Si3–F4", "group": "F", "length_ang": 1.639, "bond_order": 0.59, "charge": -0.61, "hydrogen_bonds_accepted": 0, "angle_from_the_leaving_atom": 105}, {"atoms": "Si3–F5", "group": "F", "length_ang": 1.613, "bond_order": 0.63, "charge": -0.58, "hydrogen_bonds_accepted": 0, "angle_from_the_leaving_atom": 120}, {"atoms": "Si3–F6", "group": "F", "length_ang": 1.613, "bond_order": 0.63, "charge": -0.58, "hydrogen_bonds_accepted": 0, "angle_from_the_leaving_atom": 120}, {"atoms": "Si3–O8", "group": "OH₂", "length_ang": 2.423, "bond_order": 0.17, "charge": -0.76, "hydrogen_bonds_accepted": 1, "angle_from_the_leaving_atom": 80}], "other_changing_bonds": [{"atoms": "O7–H22", "length_ang": 1.274, "bond_order": 0.39}, {"atoms": "O8–H17", "length_ang": 1.023, "bond_order": 0.67}, {"atoms": "O10–H17", "length_ang": 1.565, "bond_order": 0.19}, {"atoms": "O10–H22", "length_ang": 1.164, "bond_order": 0.48}]}, {"point": "intermediate 1", "what": "an adduct", "molecules": "Si₂CH₆OF₃⁻ + 3 H₂O", "free_energy_at_25_C_kJ_per_mol": {"ωB97M-V": -63.2, "PBE0-D3(BJ)": -54.1, "r²SCAN-D4": -58.7, "LC-ωPBE-D3(BJ)": -59.7, "CCSD(T)": -57.2, "ωB97M-V in C-PCM": -64.6}, "energy_without_thermal_terms_by_ωB97M-V_kJ_per_mol": -139.4, "centre": "Si3", "centre's_charge": 1.63, "centre's_neighbours": [{"atoms": "Si3–Si2", "group": "SiH₂(C), which leaves", "length_ang": 2.345, "bond_order": 0.88, "charge": 0.5}, {"atoms": "Si3–F4", "group": "F", "length_ang": 1.722, "bond_order": 0.48, "charge": -0.66, "hydrogen_bonds_accepted": 0, "angle_from_the_leaving_atom": 90}, {"atoms": "Si3–F5", "group": "F", "length_ang": 1.761, "bond_order": 0.44, "charge": -0.64, "hydrogen_bonds_accepted": 1, "angle_from_the_leaving_atom": 93}, {"atoms": "Si3–F6", "group": "F", "length_ang": 1.652, "bond_order": 0.58, "charge": -0.61, "hydrogen_bonds_accepted": 0, "angle_from_the_leaving_atom": 121}, {"atoms": "Si3–O7", "group": "OH", "length_ang": 1.688, "bond_order": 0.68, "charge": -0.88, "hydrogen_bonds_accepted": 1, "angle_from_the_leaving_atom": 125}]}, {"point": "saddle 2", "what": "Between the two ends of its descents, Si3–Si2 breaks.", "unstable_mode_per_cm": "106i", "that_mode_mostly_changes": ["Si2–Si3"], "free_energy_at_25_C_kJ_per_mol": {"ωB97M-V": 33.1, "PBE0-D3(BJ)": 40.3, "r²SCAN-D4": 31.3, "LC-ωPBE-D3(BJ)": 55.8, "CCSD(T)": 40.5, "ωB97M-V in C-PCM": 25.6}, "energy_without_thermal_terms_by_ωB97M-V_kJ_per_mol": -30.8, "centre": "Si3", "centre's_charge": 2.06, "centre's_neighbours": [{"atoms": "Si3–Si2", "group": "SiH₂(C), which leaves", "length_ang": 3.422, "bond_order": 0.13, "charge": -0.02}, {"atoms": "Si3–F4", "group": "F", "length_ang": 1.596, "bond_order": 0.64, "charge": -0.57, "hydrogen_bonds_accepted": 0, "angle_from_the_leaving_atom": 66}, {"atoms": "Si3–F5", "group": "F", "length_ang": 1.612, "bond_order": 0.62, "charge": -0.59, "hydrogen_bonds_accepted": 0, "angle_from_the_leaving_atom": 167}, {"atoms": "Si3–F6", "group": "F", "length_ang": 1.597, "bond_order": 0.63, "charge": -0.57, "hydrogen_bonds_accepted": 0, "angle_from_the_leaving_atom": 84}, {"atoms": "Si3–O10", "group": "OH", "length_ang": 1.583, "bond_order": 0.87, "charge": -0.93, "hydrogen_bonds_accepted": 0, "angle_from_the_leaving_atom": 84}], "other_imaginary_modes_counted_as_real_per_cm": ["4i"]}, {"point": "intermediate 2", "what": "an intermediate with the bond broken and a new group on the centre", "molecules": "SiHOF₃ + SiCH₅⁻ + 3 H₂O", "free_energy_at_25_C_kJ_per_mol": {"ωB97M-V": 21.0, "PBE0-D3(BJ)": 22.3, "r²SCAN-D4": 13.3, "LC-ωPBE-D3(BJ)": 41.0, "CCSD(T)": 24.9, "ωB97M-V in C-PCM": 12.8}, "energy_without_thermal_terms_by_ωB97M-V_kJ_per_mol": -42.4, "centre": "Si3", "centre's_charge": 2.11, "centre's_neighbours": [{"atoms": "Si3–Si2", "group": "SiH₂(C), which leaves", "length_ang": 4.201, "bond_order": 0, "charge": -0.01}, {"atoms": "Si3–F4", "group": "F", "length_ang": 1.591, "bond_order": 0.65, "charge": -0.57, "hydrogen_bonds_accepted": 0, "angle_from_the_leaving_atom": 59}, {"atoms": "Si3–F5", "group": "F", "length_ang": 1.592, "bond_order": 0.65, "charge": -0.58, "hydrogen_bonds_accepted": 0, "angle_from_the_leaving_atom": 165}, {"atoms": "Si3–F6", "group": "F", "length_ang": 1.595, "bond_order": 0.64, "charge": -0.57, "hydrogen_bonds_accepted": 0, "angle_from_the_leaving_atom": 79}, {"atoms": "Si3–O10", "group": "OH", "length_ang": 1.576, "bond_order": 0.9, "charge": -0.95, "hydrogen_bonds_accepted": 0, "angle_from_the_leaving_atom": 80}]}, {"point": "saddle 3", "what": "Between the two ends of its descents, H16 moves from O7 to Si2 and H22 moves from O10 to O7.", "unstable_mode_per_cm": "411i", "that_mode_mostly_changes": ["O10–H22", "O7–H22"], "free_energy_at_25_C_kJ_per_mol": {"ωB97M-V": 27.3, "PBE0-D3(BJ)": 24.7, "r²SCAN-D4": 13.7, "LC-ωPBE-D3(BJ)": 44.5, "CCSD(T)": 33.3, "ωB97M-V in C-PCM": 21.9}, "energy_without_thermal_terms_by_ωB97M-V_kJ_per_mol": -31.2, "centre": "Si3", "centre's_charge": 2.07, "centre's_neighbours": [{"atoms": "Si3–Si2", "group": "SiH₂(C), which leaves", "length_ang": 4.387, "bond_order": 0, "charge": 0.03}, {"atoms": "Si3–F4", "group": "F", "length_ang": 1.602, "bond_order": 0.63, "charge": -0.58, "hydrogen_bonds_accepted": 0, "angle_from_the_leaving_atom": 70}, {"atoms": "Si3–F5", "group": "F", "length_ang": 1.602, "bond_order": 0.63, "charge": -0.58, "hydrogen_bonds_accepted": 0, "angle_from_the_leaving_atom": 171}, {"atoms": "Si3–F6", "group": "F", "length_ang": 1.606, "bond_order": 0.62, "charge": -0.58, "hydrogen_bonds_accepted": 0, "angle_from_the_leaving_atom": 72}, {"atoms": "Si3–O10", "group": "O", "length_ang": 1.558, "bond_order": 1.0, "charge": -1.03, "hydrogen_bonds_accepted": 1, "angle_from_the_leaving_atom": 76}], "other_changing_bonds": [{"atoms": "Si2–H16", "length_ang": 2.225, "bond_order": 0.24}, {"atoms": "O7–H16", "length_ang": 1.043, "bond_order": 0.64}, {"atoms": "O7–H22", "length_ang": 1.175, "bond_order": 0.45}, {"atoms": "O10–H22", "length_ang": 1.235, "bond_order": 0.39}]}, {"point": "the products' complex", "molecules": "SiH₂O₂F₃⁻ + SiCH₆ + 2 H₂O", "free_energy_at_25_C_kJ_per_mol": {"ωB97M-V": -178.3, "PBE0-D3(BJ)": -151.0, "r²SCAN-D4": -168.9, "LC-ωPBE-D3(BJ)": -163.5, "CCSD(T)": -174.1, "ωB97M-V in C-PCM": -180.4}, "energy_without_thermal_terms_by_ωB97M-V_kJ_per_mol": -254.2, "centre": "Si3", "centre's_charge": 2.0, "centre's_neighbours": [{"atoms": "Si3–Si2", "group": "SiH₃(C), which leaves", "length_ang": 4.494, "bond_order": 0, "charge": 0.81}, {"atoms": "Si3–F4", "group": "F", "length_ang": 1.69, "bond_order": 0.51, "charge": -0.65, "hydrogen_bonds_accepted": 0}, {"atoms": "Si3–F5", "group": "F", "length_ang": 1.716, "bond_order": 0.5, "charge": -0.65, "hydrogen_bonds_accepted": 0}, {"atoms": "Si3–F6", "group": "F", "length_ang": 1.643, "bond_order": 0.59, "charge": -0.61, "hydrogen_bonds_accepted": 0}, {"atoms": "Si3–O7", "group": "OH", "length_ang": 1.676, "bond_order": 0.69, "charge": -0.89, "hydrogen_bonds_accepted": 1}, {"atoms": "Si3–O10", "group": "OH", "length_ang": 1.678, "bond_order": 0.68, "charge": -0.88, "hydrogen_bonds_accepted": 1}]}], "barrier": {"at_25_C_kJ_per_mol": {"ωB97M-V": 96.3, "PBE0-D3(BJ)": 94.4, "r²SCAN-D4": 90.0, "LC-ωPBE-D3(BJ)": 115.5, "CCSD(T)": 97.7, "ωB97M-V in C-PCM": 90.2}, "range_over_the_methods_kJ_per_mol": 25.5, "that_range_as_percent_of_ωB97M-V's_barrier": 26, "by_ωB97M-V_it_runs": "from intermediate 1 to saddle 2", "its_parts_by_ωB97M-V_kJ_per_mol": {"energy_in_a_vacuum": 79.1, "the_continuum": 29.6, "zero_point_energy": -9.2, "thermal_enthalpy": -0.8, "minus_T_times_entropy": -2.3}, "the_same_rise_by_the_structures'_B3LYP-D4_kJ_per_mol": 111.3}, "rates": [{"celsius": 25, "barrier_by_ωB97M-V_kJ_per_mol": 96.3, "log10_of_the_rate_per_second_with_1_mol_per_L_of_etchant": {"ωB97M-V": -4.1, "PBE0-D3(BJ)": -3.7, "r²SCAN-D4": -3.0, "LC-ωPBE-D3(BJ)": -7.4, "CCSD(T)": -4.3, "ωB97M-V in C-PCM": -3.0}}, {"celsius": 80, "barrier_by_ωB97M-V_kJ_per_mol": 96.0, "log10_of_the_rate_per_second_with_1_mol_per_L_of_etchant": {"ωB97M-V": -1.3, "PBE0-D3(BJ)": -1.1, "r²SCAN-D4": -0.4, "LC-ωPBE-D3(BJ)": -4.2, "CCSD(T)": -1.5, "ωB97M-V in C-PCM": -0.4}}], "no_reactants'_complex": "By ωB97M-V at 25 °C, the lowest that was found lies above both the separate reactants and a saddle or held point that leads on from it, so it's left out, and the path starts from the separate reactants.", "net_reaction": {"about": "That bond's reaction with the neutral reagent, between separate molecules in the continuum with no explicit water, each at 1 mol/L but for water, which is pure. Against eight measured equilibria, ωB97M-V's net reactions are 28 kJ/mol (109%) too favourable for the four in which HF replaces a borate's OH, and 6 (47%) off on average for the rest.", "smiles": "C[SiH2][Si](F)(F)F + O >> C[SiH3] + O[Si](F)(F)F", "free_energy_at_25_C_kJ_per_mol": {"ωB97M-V": -118.2, "PBE0-D3(BJ)": -100.9, "r²SCAN-D4": -117.2, "LC-ωPBE-D3(BJ)": -104.7, "CCSD(T)": -118.6, "ωB97M-V in C-PCM": -123.6}, "energy_without_thermal_terms_by_ωB97M-V_kJ_per_mol": -101.2}, "other_saddles_or_held_points": {"about": "These are the structures' own B3LYP-D4 energies, with no thermal terms, above the separate reactants. None is on the paths above.", "list": [{"between": ["intermediate 1", "an adduct"], "is_a_saddle": true, "energy_kJ_per_mol": -86.5, "changing_bonds_ang": ["Si–O 2.76"]}, {"between": ["the products' complex", "an intermediate with the bond broken and a new group on the centre"], "is_a_saddle": true, "energy_kJ_per_mol": -20.3, "changing_bonds_ang": ["Si–H 1.94", "O–H 1.13", "O–H 1.30", "O–H 1.18"]}, {"between": ["the products' complex", "intermediate 1"], "is_a_saddle": true, "energy_kJ_per_mol": -0.3, "changing_bonds_ang": ["Si–Si 3.17", "Si–H 2.16", "Si–O 1.83", "O–H 1.06"]}, {"between": ["an intermediate with the bond broken and a new group on the centre", "an adduct"], "is_a_saddle": true, "energy_kJ_per_mol": 5.8, "changing_bonds_ang": ["Si–Si 3.31"]}]}, "starts_in_the_search": 7258, "series": ["SiF₃ bound to a substituted Si, in which what changes is the group that leaves", "SiF₃–SiH₂CH₃ with each etchant"], "structures_ang": {"the separate cluster": ["C 1.265 -0.361 1.162", "Si 0.068 0.834 0.375", "Si -1.161 -0.265 -1.282", "F -2.265 0.652 -2.006", "F -0.260 -0.838 -2.483", "F -1.983 -1.541 -0.752", "H 1.856 0.158 1.933", "H 0.724 -1.195 1.637", "H 1.955 -0.772 0.408", "H -0.937 1.368 1.327", "H 0.738 1.961 -0.320"], "saddle 1": ["C 0.223 -2.687 -0.890", "Si 1.655 -2.151 0.184", "Si 0.953 -0.598 1.776", "F 0.998 -1.401 3.204", "F -0.590 -0.129 1.824", "F 1.902 0.645 2.173", "O -2.619 2.517 -0.160", "O 0.752 0.750 -0.226", "O -0.246 3.215 0.879", "O -1.586 0.637 -1.314", "H 0.562 -3.444 -1.615", "H -0.194 -1.832 -1.442", "H -0.576 -3.129 -0.275", "H 2.229 -3.311 0.919", "H 2.745 -1.517 -0.600", "H 1.457 0.780 -0.891", "H -0.135 0.672 -0.731", "H -2.952 3.153 -0.809", "H -1.157 3.028 0.506", "H 0.272 2.448 0.565", "H -1.589 0.807 -2.267", "H -2.106 1.549 -0.810"], "intermediate 1": ["C 2.451 -0.754 0.438", "Si 0.823 -1.688 0.414", "Si -0.975 -0.664 1.518", "F -1.993 -1.967 1.041", "F 0.021 0.687 2.054", "F -1.295 -0.995 3.105", "O -2.055 0.412 0.794", "O -2.198 0.115 -1.934", "O 0.685 2.628 0.154", "O 0.299 1.237 -2.242", "H 2.336 0.232 -0.039", "H 2.790 -0.592 1.474", "H 3.236 -1.309 -0.100", "H 1.025 -3.043 1.012", "H 0.418 -1.937 -1.002", "H -2.262 0.215 -0.953", "H -1.807 1.343 0.900", "H 0.562 2.123 -0.683", "H -2.905 0.672 -2.292", "H -0.593 0.813 -2.184", "H 0.513 1.973 0.856", "H 0.921 0.500 -2.332"], "saddle 2": ["C -1.872 -1.975 0.116", "Si -1.352 -0.608 -1.151", "Si -1.014 1.658 1.391", "F -2.517 1.176 1.158", "F -1.219 2.680 2.620", "F -0.584 2.662 0.225", "O 1.632 -1.178 1.009", "O 1.174 1.432 -1.815", "O 3.275 0.127 -0.702", "O 0.046 0.620 1.943", "H -2.538 -2.747 -0.306", "H -2.389 -1.523 0.979", "H -0.982 -2.493 0.514", "H -0.856 -1.491 -2.304", "H -2.707 -0.259 -1.770", "H 1.213 -1.882 0.491", "H 1.035 2.308 -1.422", "H 0.391 0.892 -1.476", "H 2.563 0.676 -1.125", "H 3.838 0.759 -0.229", "H 2.274 -0.742 0.387", "H 0.590 -0.091 1.464"], "intermediate 2": ["C -2.013 -2.175 0.016", "Si -1.158 -1.119 -1.358", "Si -0.812 1.730 1.709", "F -2.238 1.168 1.285", "F -1.109 2.792 2.858", "F -0.299 2.580 0.461", "O 1.412 -0.981 0.747", "O 1.198 1.240 -1.925", "O 3.399 0.483 -0.488", "O 0.207 0.648 2.233", "H -3.003 -2.573 -0.265", "H -2.141 -1.571 0.930", "H -1.373 -3.033 0.287", "H -1.250 -2.060 -2.559", "H -2.289 -0.177 -1.764", "H 0.774 -0.987 -0.030", "H 0.801 2.013 -1.493", "H 0.584 0.487 -1.672", "H 2.669 0.855 -1.047", "H 3.708 1.227 0.052", "H 2.210 -0.513 0.393", "H 0.725 -0.033 1.630"], "saddle 3": ["C -2.479 -1.113 -0.620", "Si -0.742 -1.946 -0.514", "Si -0.460 1.517 2.164", "F -1.672 0.573 2.618", "F -0.614 2.809 3.098", "F -0.900 2.037 0.709", "O 1.989 -0.637 0.676", "O 0.346 0.983 -1.847", "O 2.987 1.050 -1.158", "O 0.956 0.873 2.244", "H -3.319 -1.827 -0.653", "H -2.543 -0.478 -1.521", "H -2.633 -0.452 0.249", "H -0.939 -2.919 0.645", "H -0.811 -2.962 -1.649", "H 1.170 -1.031 0.165", "H -0.101 1.609 -1.254", "H 0.200 0.105 -1.406", "H 3.529 0.656 -1.859", "H 2.075 1.121 -1.540", "H 2.467 -0.067 0.006", "H 1.494 0.101 1.445"], "the products' complex": ["C -1.097 1.458 0.995", "Si -1.218 2.422 -0.600", "Si 1.832 -0.855 -0.981", "F 1.840 -2.521 -0.695", "F 1.841 0.832 -1.293", "F 3.094 -1.030 -2.019", "O 2.160 -0.593 0.641", "O 0.302 -1.934 2.311", "O -1.545 -2.139 0.170", "O 0.271 -0.989 -1.583", "H -1.158 2.139 1.859", "H -0.146 0.909 1.052", "H -1.921 0.731 1.069", "H -2.498 3.180 -0.662", "H -0.105 3.397 -0.739", "H -2.237 -1.475 0.310", "H -0.403 -2.047 1.636", "H 2.216 0.344 0.879", "H -0.942 -1.734 -0.497", "H 1.009 -1.469 1.816", "H -0.106 -0.148 -1.885", "H -1.188 1.521 -1.785"]}, "run_times": ["search by a learned potential (OrbMol-v2) plus a model of solvation, 3 runs (11 to 22 atoms): 44 to 1,273 s each on 16 vCPUs (AMD EPYC, Intel Xeon).", "convergence of saddles, with the descents to their ends, by B3LYP-D4 in C-PCM water, in PySCF, 8 runs (22 atoms): 183 to 1,441 s each on 8 vCPUs (AMD EPYC, Intel Xeon).", "relaxation of the lowest candidates by B3LYP-D4 in C-PCM water, in PySCF, 5 runs (22 atoms): 36 to 1,117 s each on 8 vCPUs (AMD EPYC, Intel Xeon).", "vibrations by B3LYP-D4 in C-PCM water, in PySCF, 7 runs (22 atoms): 359 to 509 s each on 16 vCPUs (AMD EPYC).", "def2-TZVPD single points in PySCF, in four functionals in SMD water, and in ωB97M-V also in C-PCM and a vacuum, 14 runs (3 to 22 atoms): 18 to 675 s each on 4 vCPUs (AMD EPYC).", "relaxation of the lowest candidates by B3LYP-D4 in C-PCM water, in PySCF, 5 runs (3 to 11 atoms): 16 to 108 s each on 4 vCPUs (AMD EPYC, Intel Xeon).", "vibrations by B3LYP-D4 in C-PCM water, in PySCF, 5 runs (3 to 11 atoms): 7 to 185 s each on 4 vCPUs (AMD EPYC, Intel Xeon).", "search by a learned potential (OrbMol-v2) plus a model of solvation, 3 runs (3 to 8 atoms): 10 to 93 s each on 4 vCPUs (AMD EPYC, Intel Xeon)."]}